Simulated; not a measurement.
{"material": "amorphous SiO₂/largely crystalline HfO₂ with an oxide layer of 75% Dy and 25% Ba", "family": "dipole layers between amorphous silica and largely crystalline hafnia", "design": {"dopant": "Dy", "codopant": "Ba", "share": 25}, "added_cations_1e14_per_cm2": {"Ba": 1.81, "Dy": 5.44}, "method": "Learned potentials made this structure. NEP89 quenched the two films, and PET-MAD relaxed them, and then, with every mass set to 25 u, melted the middle of the stack at 5000 K, held it at 3200 K for 4.5 ps, cooled it to 1400 K in 9 ps and then to 100 K, and relaxed it. r²SCAN in our DFT code at 500 eV (PAW, Γ point, dipole correction) then relaxed it for up to 12 steps, towards 0.12 eV/Å. Atoms tagged 0 stayed where the potentials put them, and those tagged 2 moved as one body. The undoped stacks' and crystalline oxides' values were calculated beforehand in our DFT code, with the same PAW files. A threshold shift is the vacuum step of a blank, which is the same stack with a layer of HfO₂, less this stack's. The learned potential is poor for open 4f shells, so it melted Y in place of Dy, and only the DFT relaxation tells the two apart. There Dy is trivalent, with its 4f electrons held in the core, so their levels are left out of the gap.", "check_against_measurements": "This method missed its check: for six elements, differences between mean shifts were 0.32 V off, where 0.25 was allowed and predicting no change gives 0.44. That supports a large change's direction, and not its size. The other quantities are unchecked. No measured shift was compared for Ba. Measured with Dy alone, in other stacks: about −0.25 V from a 1 nm cap, of which an unknown share reached the interface (Van Elshocht et al., Journal of Vacuum Science and Technology B 27, 209, 2009).", "limits": "There is no silicon channel, gate metal or fixed charge, and the layer was put at the interface by hand. The potentials have no explicit long-range electrostatics. PET-MAD's energies favour large dipoles more than r²SCAN's do, so it probably exaggerates differences between layers. The slab's free faces can set its gap. The melt's height is fixed by an assumed volume for each oxide, which the added thickness mostly repeats.", "note": "This is one small glass. Its step scatters from glass to glass by 0.6 to 1.2 V, depending on the layer, so only the mean of many is a prediction. A state's shares are as our DFT code divides it among the atoms, and another division would give other shares.", "caution": "Some of these results are doubtful; see the notes after them.", "zero_of_the_shifts": "The blank only adds HfO₂ to HfO₂, which should shift nothing, yet its vacuum step lies 0.26 ± 0.05 V from that of the stack with no layer, for an unknown cause. So the zero of these shifts is unsure by about that much, and those from the blank were mostly more negative than the measured ones.", "threshold_shift_of_all_cells_V": {"mean": -0.667, "standard_error": 0.075, "cells": 128, "mean_from_the_stack_with_no_layer": -0.402}, "r2SCAN": {"vacuum_step_hafnia_less_silica_eV": -0.67, "slab_gap_eV": 4.126, "highest_filled_state_shares": {"Si": 0.03, "O": 0.95, "Hf": 0.0, "Ba": 0.01, "Dy": 0.0}, "lowest_empty_state_shares": {"Si": 0.21, "O": 0.62, "Hf": 0.03, "Ba": 0.04, "Dy": 0.1}, "threshold_shift_V": -0.597, "largest_force_left_eV_per_angstrom": 0.673, "dopants": {"Ba": {"effective_coordination_number": 4.99, "oxygen_bond_angstrom": 2.612, "share_of_its_oxygens_on_Si": 0.91, "share_of_its_oxygens_on_Hf": 0.09}, "Dy": {"effective_coordination_number": 5.37, "oxygen_bond_angstrom": 2.251, "share_of_its_oxygens_on_Si": 0.48, "share_of_its_oxygens_on_Hf": 0.55}}, "Si_O_Si_bridges": 39, "oxygens_on_one_Si": 17, "O_O_bonds": 0}, "structure_from_the_learned_potentials": {"cell_angstrom": [10.5, 10.5, 29.0], "elements": "Si O Si O O O O O O Si O O Si O O O Si O O O Si O O O Si O O O O O Si O Si Si Si Si Si Si O O O O O Si Si O O O Si O O Si O Si Si O O Si O Si O O O O Si O O O O O Si O O O O Hf O O O O Hf O O Hf O Hf Hf O O O O O Hf O Hf O Hf O Hf Hf Hf O Hf O Hf O Hf O Hf O O Hf O O Hf O Hf O O O O O O Hf Hf Hf Hf O O O O Hf O O O O O O O O O Hf O O Ba O Dy O Ba Dy Dy O O O O O Dy O O Dy Dy O O", "tags": "1101011001111011100000001111101011110001110010010010100110011011100100011222211212221212111121121112121222112221121122111211122112222222111122121111111111111111111", "positions_angstrom": [[2.037, 5.422, 16.948], [9.237, 0.675, 11.886], [9.562, 9.841, 6.292], [7.503, 7.771, 15.586], [8.583, 8.67, 5.684], [0.261, 2.122, 13.44], [2.156, 1.298, 18.285], [3.155, 3.699, 7.848], [9.185, 4.072, 5.588], [3.835, 6.972, 10.713], [2.235, 10.274, 9.85], [1.332, 7.855, 9.401], [8.305, 8.016, 9.253], [2.905, 9.26, 7.58], [3.877, 8.195, 9.64], [5.998, 3.336, 9.948], [2.523, 8.862, 9.085], [1.441, 1.63, 7.283], [7.373, 2.01, 5.767], [2.531, 6.176, 7.297], [7.741, 3.559, 6.218], [5.068, 5.57, 7.577], [2.299, 7.861, 5.357], [6.284, 1.317, 8.039], [7.773, 9.407, 15.371], [1.49, 2.848, 9.616], [10.251, 7.105, 11.639], [2.008, 10.159, 12.536], [2.117, 3.781, 11.984], [8.574, 0.166, 7.309], [6.58, 8.199, 11.66], [7.752, 3.458, 7.874], [2.66, 0.286, 11.285], [6.945, 2.483, 8.991], [9.505, 2.234, 12.444], [8.16, 0.13, 10.755], [7.122, 0.737, 6.782], [2.515, 6.272, 5.68], [0.587, 4.054, 7.303], [6.864, 9.804, 11.424], [8.144, 2.882, 13.01], [3.81, 5.532, 9.767], [2.121, 0.061, 5.379], [1.067, 1.28, 5.714], [6.609, 6.918, 14.474], [4.037, 5.784, 5.203], [10.129, 0.573, 5.38], [9.515, 6.97, 9.111], [3.575, 5.255, 8.132], [0.416, 9.106, 6.804], [7.177, 7.684, 13.068], [7.108, 8.424, 6.383], [5.066, 7.008, 14.712], [5.492, 5.781, 6.017], [1.964, 9.177, 6.254], [8.798, 9.495, 9.765], [2.652, 6.797, 11.701], [1.657, 3.068, 8.019], [7.347, 8.009, 7.943], [1.004, 3.866, 10.813], [7.364, 7.428, 10.452], [6.373, 9.893, 6.224], [0.789, 5.279, 10.056], [10.029, 3.324, 11.291], [0.306, 6.859, 10.185], [0.985, 2.749, 5.005], [1.237, 5.369, 5.132], [7.857, 1.523, 9.982], [6.233, 7.219, 5.751], [6.572, 4.59, 5.691], [0.334, 4.105, 5.702], [5.159, 7.402, 11.591], [0.625, 1.506, 20.345], [2.348, 8.169, 22.174], [0.585, 3.236, 23.99], [4.097, 7.055, 22.461], [5.842, 5.649, 21.976], [9.369, 1.442, 18.386], [4.206, 9.472, 19.871], [7.601, 0.429, 23.926], [5.868, 0.196, 19.989], [4.093, 3.24, 23.988], [0.591, 0.427, 23.932], [4.09, 1.804, 22.463], [0.925, 6.565, 16.852], [0.597, 7.053, 22.468], [0.458, 2.728, 18.738], [7.589, 3.238, 23.986], [7.576, 1.55, 20.295], [4.625, 3.308, 13.414], [9.601, 9.2, 18.203], [1.943, 9.326, 15.356], [9.339, 4.388, 23.563], [5.904, 1.336, 18.361], [5.879, 5.43, 19.782], [2.335, 0.392, 21.978], [9.27, 5.324, 19.864], [5.922, 4.034, 18.215], [5.923, 0.625, 16.378], [2.339, 4.387, 23.563], [2.297, 0.032, 19.92], [5.841, 2.92, 22.168], [0.498, 7.89, 18.48], [4.089, 5.679, 23.929], [0.587, 1.802, 22.461], [4.103, 8.488, 23.99], [4.102, 8.023, 18.458], [9.35, 3.906, 18.265], [5.842, 4.389, 23.557], [7.596, 8.488, 23.987], [5.847, 8.172, 22.166], [7.591, 2.788, 18.482], [0.609, 9.465, 20.14], [9.34, 5.648, 21.982], [2.406, 5.353, 19.93], [7.464, 9.507, 19.777], [9.35, 9.64, 23.559], [9.35, 8.17, 22.174], [4.048, 1.487, 20.313], [2.239, 9.082, 18.186], [7.574, 6.701, 20.317], [0.602, 8.485, 23.995], [7.57, 4.202, 20.033], [2.717, 0.088, 16.6], [9.323, 0.016, 19.791], [7.592, 1.804, 22.457], [5.85, 9.637, 23.558], [4.145, 1.618, 16.183], [3.977, 6.844, 20.302], [5.844, 0.396, 21.976], [7.588, 5.681, 23.935], [7.597, 7.055, 22.462], [4.093, 0.429, 23.931], [2.338, 2.916, 22.178], [9.345, 0.395, 21.971], [2.333, 5.644, 21.98], [0.776, 6.78, 20.184], [1.97, 4.083, 17.974], [4.058, 4.275, 20.012], [0.616, 4.205, 20.136], [0.591, 5.677, 23.94], [2.348, 9.638, 23.563], [7.448, 9.856, 16.935], [9.339, 2.922, 22.169], [8.42, 5.436, 11.893], [1.633, 1.421, 15.493], [0.524, 0.01, 14.18], [9.218, 9.688, 14.827], [2.69, 7.226, 14.119], [4.119, 2.756, 18.422], [6.598, 3.37, 14.448], [7.204, 5.409, 14.321], [5.773, 6.937, 18.328], [6.571, 10.276, 14.662], [3.758, 1.375, 11.324], [7.069, 2.346, 16.313], [4.279, 3.441, 11.277], [3.056, 6.251, 18.007], [4.566, 9.581, 17.089], [7.71, 7.974, 18.165], [2.476, 2.995, 14.264], [9.353, 6.617, 18.384], [2.459, 4.803, 15.521]]}, "structure_after_r2SCAN": {"cell_angstrom": [10.5, 10.5, 29.0], "elements": "Si O Si O O O O O O Si O O Si O O O Si O O O Si O O O Si O O O O O Si O Si Si Si Si Si Si O O O O O Si Si O O O Si O O Si O Si Si O O Si O Si O O O O Si O O O O O Si O O O O Hf O O O O Hf O O Hf O Hf Hf O O O O O Hf O Hf O Hf O Hf Hf Hf O Hf O Hf O Hf O Hf O O Hf O O Hf O Hf O O O O O O Hf Hf Hf Hf O O O O Hf O O O O O O O O O Hf O O Ba O Dy O Ba Dy Dy O O O O O Dy O O Dy Dy O O", "tags": "1101011001111011100000001111101011110001110010010010100110011011100100011222211212221212111121121112121222112221121122111211122112222222111122121111111111111111111", "positions_angstrom": [[1.53, 5.071, 16.679], [9.06, 0.646, 11.91], [9.562, 9.841, 6.292], [7.158, 7.614, 15.525], [8.583, 8.67, 5.684], [-0.098, 2.169, 13.475], [1.661, 0.967, 18.046], [3.155, 3.699, 7.848], [9.185, 4.072, 5.588], [3.766, 7.019, 10.658], [2.08, 10.242, 9.94], [1.348, 7.824, 9.318], [8.27, 8.01, 9.279], [2.905, 9.26, 7.58], [3.866, 8.27, 9.634], [5.917, 3.411, 9.865], [2.493, 8.907, 9.094], [1.441, 1.63, 7.283], [7.373, 2.01, 5.767], [2.531, 6.176, 7.297], [7.741, 3.559, 6.218], [5.068, 5.57, 7.577], [2.299, 7.861, 5.357], [6.284, 1.317, 8.039], [7.421, 9.265, 15.299], [1.39, 2.865, 9.595], [10.318, 7.379, 11.675], [2.004, 11.137, 12.51], [1.973, 3.677, 11.963], [8.574, 0.166, 7.309], [6.485, 8.151, 11.625], [7.752, 3.458, 7.874], [2.667, 0.646, 11.094], [6.888, 2.519, 8.983], [9.256, 2.262, 12.375], [8.001, 0.121, 10.74], [7.122, 0.737, 6.782], [2.515, 6.272, 5.68], [0.587, 4.054, 7.303], [6.719, 9.761, 11.379], [7.868, 2.917, 12.834], [3.74, 5.572, 9.744], [2.121, 0.061, 5.379], [1.067, 1.28, 5.714], [6.3, 6.801, 14.362], [4.037, 5.784, 5.203], [10.129, 0.573, 5.38], [9.52, 7.021, 9.169], [3.575, 5.255, 8.132], [0.416, 9.106, 6.804], [7.015, 7.625, 13.053], [7.108, 8.424, 6.383], [4.748, 6.87, 14.497], [5.492, 5.781, 6.017], [1.964, 9.177, 6.254], [8.69, 9.517, 9.764], [2.547, 6.856, 11.599], [1.657, 3.068, 8.019], [7.347, 8.009, 7.943], [0.86, 3.839, 10.81], [7.368, 7.388, 10.488], [6.373, 9.893, 6.224], [0.644, 5.319, 10.209], [9.871, 3.285, 11.215], [0.32, 6.951, 10.232], [0.985, 2.749, 5.005], [1.237, 5.369, 5.132], [7.742, 1.546, 10.021], [6.233, 7.219, 5.751], [6.572, 4.59, 5.691], [0.334, 4.105, 5.702], [5.106, 7.312, 11.516], [0.074, 1.153, 20.06], [1.805, 7.827, 21.895], [0.042, 2.894, 23.71], [3.554, 6.713, 22.181], [5.3, 5.307, 21.696], [8.829, 1.11, 18.123], [3.661, 9.144, 19.585], [7.058, 0.087, 23.647], [5.334, -0.13, 19.708], [3.55, 2.898, 23.708], [0.048, 0.085, 23.652], [3.548, 1.462, 22.183], [0.421, 6.22, 16.529], [0.054, 6.71, 22.188], [-0.083, 2.375, 18.447], [7.046, 2.896, 23.706], [7.015, 1.222, 20.014], [4.436, 3.134, 13.312], [9.072, 8.869, 17.941], [1.592, 9.118, 14.839], [8.796, 4.046, 23.283], [5.313, 1.034, 18.085], [5.327, 5.109, 19.507], [1.792, 0.05, 21.698], [8.728, 4.981, 19.583], [5.363, 3.726, 17.958], [5.381, 0.349, 16.102], [1.796, 4.045, 23.283], [1.773, -0.308, 19.65], [5.298, 2.578, 21.888], [-0.045, 7.546, 18.199], [3.546, 5.337, 23.649], [0.044, 1.46, 22.181], [3.56, 8.146, 23.71], [3.563, 7.69, 18.184], [8.797, 3.573, 17.995], [5.299, 4.047, 23.277], [7.054, 8.146, 23.708], [5.304, 7.83, 21.886], [7.046, 2.459, 18.233], [0.096, 9.11, 19.843], [8.797, 5.306, 21.702], [1.849, 5.014, 19.662], [6.939, 9.184, 19.567], [8.807, 9.298, 23.279], [8.808, 7.828, 21.894], [3.517, 1.155, 20.049], [1.697, 8.73, 17.826], [7.033, 6.371, 20.025], [0.059, 8.143, 23.715], [7.021, 3.879, 19.769], [2.188, -0.251, 16.309], [8.799, -0.315, 19.521], [7.049, 1.462, 22.177], [5.307, 9.295, 23.278], [3.578, 1.301, 15.81], [3.434, 6.518, 20.017], [5.301, 0.053, 21.696], [7.045, 5.339, 23.655], [7.054, 6.713, 22.182], [3.551, 0.087, 23.651], [1.795, 2.574, 21.898], [8.802, 0.053, 21.691], [1.79, 5.302, 21.7], [0.238, 6.437, 19.9], [1.419, 3.753, 17.71], [3.502, 3.944, 19.757], [0.068, 3.847, 19.857], [0.048, 5.335, 23.66], [1.805, 9.296, 23.283], [6.933, 9.693, 16.82], [8.796, 2.58, 21.89], [8.586, 5.576, 12.165], [1.032, 1.109, 15.414], [0.098, -0.106, 13.863], [8.877, 9.584, 14.794], [2.314, 6.868, 14.005], [3.557, 2.437, 18.188], [6.333, 3.258, 14.328], [6.931, 5.313, 14.212], [5.227, 6.619, 18.049], [6.217, 10.024, 14.472], [3.894, 1.51, 10.742], [6.571, 2.065, 16.114], [4.215, 3.546, 11.233], [2.525, 5.912, 17.738], [4.069, 9.283, 16.827], [7.167, 7.667, 17.967], [2.182, 2.542, 14.121], [8.82, 6.287, 18.106], [2.054, 4.448, 15.295]]}, "notes_on_the_results": {"known_limit": "Where our DFT code holds a lanthanide's 4f shell in the core, it uses pslibrary's PAW files with an added f projector. That projector was set by agreement with VASP, so a repeat in VASP isn't wholly independent. "}, "run_times": ["melt and quench of 2 cells with the learned potential PET-MAD, 64 runs (163 atoms): 2,041 to 4,757 s each on 4 vCPUs (AMD EPYC, Intel Xeon).", "r²SCAN relaxation in our DFT code, 128 runs (163 atoms): 119 to 1,450 s each on 16 vCPUs (AMD EPYC, Intel Xeon).", "HSE06 single point in our DFT code, 4 runs (163 atoms): 458 to 1,595 s each on 16 vCPUs (AMD EPYC, Intel Xeon)."]}